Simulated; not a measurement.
{"formula": "La2ONBr", "space_group": "C2/m", "property": "effective masses", "method": {"name": "r²SCAN without spin–orbit coupling or phonons, as the bare bands' conductivity masses, averaged over each edge's carriers at 300 K", "program": "The DFT code and BoltzTraP2 26.3.1", "known_error": "In our tests against HSE06 with spin–orbit coupling, r²SCAN's mean masses were 8% off for the electrons of 12 semiconductors and 13% off for the holes of nine, which were mostly too light."}, "notes": ["A carrier's mass is the harmonic mean over directions.", "The distance to the next band is the least at one k-point, among the states within 0.1 eV of the edge.", "Coordinates of k are in the reciprocal axes of the conventional cell.", "The remaining notes are on the crystal's structure and ground state.", "The gap in r²SCAN is typically 20 to 30% too narrow, by our tests."], "caution": "Some of these results are doubtful; see the notes after them.", "structure": {"cell": {"a": 13.461, "b": 4.115, "c": 10.165, "beta": 125.03}, "sites": [["La", "4i", 0.0465, 0, 0.2957], ["La", "4i", 0.3339, 0, 0.943], ["O", "4i", 0.4445, 0, 0.8092], ["N", "4i", 0.1406, 0, 0.9201], ["Br", "4i", 0.3319, 0, 0.3835]], "relaxed_in": "r²SCAN", "starting_structure": "a calculated one from the Alexandria database"}, "values": {"electron_mass_mₑ": 1.5, "electron_masses_by_direction_mₑ": {"at 2° from c": 0.88, "along b": 1.5, "at 2° from the normal to the bc plane": 6.0}, "electron_density_of_states_mass_mₑ": 3.5, "effective_density_of_conduction_states_at_300_K_per_cm3": 1.7e+20, "conduction_bottom_at": "near k = (0.05, 0.43, 0)", "distance_to_the_next_conduction_band_eV": 0.7, "hole_mass_mₑ": 2.2, "hole_masses_by_direction_mₑ": {"along b": 0.97, "along a": 3.2, "normal to the ab plane": 24}, "hole_density_of_states_mass_mₑ": 5.2, "effective_density_of_valence_states_at_300_K_per_cm3": 3e+20, "valence_top_at": "near k = (1, 0.41, −0.48)", "distance_to_the_next_valence_band_eV": 0.1}, "ground_state": {"method": "r²SCAN", "program": "dft", "energy_above_hull_meV_per_atom": 21, "magnetic_order": "none"}, "notes_on_the_results": {"notes": ["HSE06 puts the conduction bottom at Γ, so the electrons' masses may differ from these.", "The remaining notes are on the crystal's structure and ground state.", "The crystal lies 21 meV per atom above another structure of this formula, one built by analogy with a form of La₂ONI, in space group C2/m too but with its atoms arranged differently."]}, "run_times": {"this_property": ["r²SCAN single point with band energies, 3 runs (10 atoms, 48 k-points): from 9 s (bands at 2 k-points) to 19 s (bands at 69 k-points) on 4 vCPUs (Intel Xeon), summing to 41 s.", "r²SCAN single point with band energies, 4 runs (10 atoms, 48 k-points): from 11 s (bands at 293 k-points) to 13 s (bands at 263 k-points) on 16 vCPUs, summing to 47 s.", "BoltzTraP2, band interpolation and Boltzmann transport (10 atoms, 4 bands, 590 irreducible k-points): 26 s on 4 vCPUs (Intel Xeon).", "Together these used 17 vCPU-minutes."]}}